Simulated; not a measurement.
{"formula": "Zn8Se7S", "space_group": "F-43m", "property": "large polarons", "method": {"name": "r²SCAN, by Fröhlich's model and Feynman's solution of it, from the band masses, the Born charges and the vibrations at Γ", "program": "dft", "known_error": "In our tests on six simple semiconductors and halides, the electrons' coupling lay within 20% of the value that follows from measurements in five (listed by Devreese, arXiv:cond-mat/0004497) and was half of it in CuCl (whose measured phonon we took from memory), and holes, edges of d or f bands and compounds of Pb, Bi or Po weren't tested."}, "notes": ["Spin–orbit coupling is left out. Where the edge is made of the p, d or f levels of Se, it can change a mass severalfold, and the other values change with the mass.", "Masses are in electron masses, at the polar phonons' energy from each band edge, and α is the Fröhlich coupling. The model leaves out short-range forces, which can trap a carrier whatever its α.", "The remaining notes are on the crystal's structure and ground state.", "The gap in r²SCAN is typically 20 to 30% too narrow, by our tests."], "structure": {"cell": {"a": 11.264}, "sites": [["Zn", "16e", 0.1252, 0.1252, 0.1252], ["Zn", "16e", 0.6216, 0.6216, 0.6216], ["Se", "4a", 0, 0, 0], ["Se", "24g", 0.5006, 0.25, 0.25], ["S", "4b", 0.5, 0.5, 0.5]], "relaxed_in": "r²SCAN", "starting_structure": "an ordered model of a disordered alloy, made by putting other elements into a structure from the Materials Project or the Crystallography Open Database and relaxing it with the learned potential PET-OMat"}, "values": {"electron_frohlich_coupling": 0.399, "electron_polaron_binding_meV": 13, "electron_polaron_mass_m_e": 0.15, "hole_frohlich_coupling": 0.875, "hole_polaron_binding_meV": 28, "hole_polaron_mass_m_e": 0.83, "mean_longitudinal_polar_phonon_meV": 32}, "ground_state": {"method": "r²SCAN", "program": "dft", "energy_above_hull_meV_per_atom": 5, "magnetic_order": "none"}, "notes_on_the_results": {"notes": ["ε∞ is 6.28 and ε₀ is 9.38, and 1/ε∞ − 1/ε₀, as a mean over directions, is 0.0526. The longitudinal polar modes that screen most lie between 30 and 36 meV.", "Electrons: the conductivity mass is 0.14, and α uses ⟨√m⟩² = 0.14. Summed over the polar modes, α is 0.40, and with a mean phonon of 32 meV the length √(ħ/2mω) is 29.5 Å. The polaron is bound by 12.9 meV, and its mass is 0.15.", "Holes: the conductivity mass is 0.71, and α uses ⟨√m⟩² = 0.65, over 3 bands. Summed over the polar modes, α is 0.87, and with a mean phonon of 32 meV the length √(ħ/2mω) is 13.5 Å. The polaron is bound by 28.5 meV, and its mass is 0.83. By direction and band, the masses run from about 0.12 to 2.6 or more, so one mass stands for them only roughly."]}, "run_times": {"this_property": ["r²SCAN DFPT Γ-point phonons, permittivity and Born charges with their ground state (16 atoms, 4×4×4 k-mesh, 4×4×4 k-mesh for the density and further k-points of its own for the field's response): 63 s on 16 vCPUs (AMD EPYC).", "r²SCAN single point with band energies (16 atoms, 3×3×3 k-mesh, bands at 49 k-points): 14 s on 16 vCPUs (AMD EPYC).", "Together these used 21 vCPU-minutes."]}}